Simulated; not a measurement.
{"formula": "Sc3ZrN3", "space_group": "I-43m", "property": "optical response and colour of a metal", "method": {"name": "r²SCAN", "program": "dft", "known_error": "In our tests on 21 metals, its reflectance near 633 nm missed the measured one by 4 percentage points in the median, but by 19 to 28 in copper, TiN and AuAl₂, and in an earlier test by 38 in VN."}, "notes": ["The spectrum is that of independent particles, without local fields or spin–orbit coupling. The free electrons' damping isn't calculated, but taken as 0.1 eV. The transitions between bands are smeared by 0.1 eV, and their lifetimes, which would smooth peaks and dips, are left out.", "A reflectance is a flat surface's at normal incidence, and the colour is that of its mirror reflection in daylight. They and ε are means over polarisations. The film is free-standing and has that mean ε, and the sunlight is AM1.5G. The sphere is far smaller than the wavelength, and a value for a range is a mean over photon energy.", "The lowest plasmon is taken as the first energy at which ε₁ rises through zero with an ε₂ under 2, or under 5 if that zero is sharp. The strongest peak of energy loss can lie far higher. Over 8 eV ε₁ often grazes zero, so the plasmon can be many eV wide, and another zero could have counted. Its energy hasn't been tested against measurement."], "values": {"unscreened_plasma_energy_of_free_electrons_eV": 2.04, "lowest_plasmon_eV": 13.79, "interband_onset_eV": null, "reflectance_percent": {"450 nm": 29, "550 nm": 33, "633 nm": 41, "650 nm": 41}, "permittivity_at_633_nm": {"ε1": -0.43, "ε2": 8.6}, "interband_ε2": {"0.5 eV": 50, "0.75 eV": 28, "1 eV": 22, "1.25 eV": 19, "1.5 eV": 13, "2 eV": 8.3, "3 eV": 5.1, "5 eV": 4.8}, "plasmonic_quality_−ε1/ε2_at_633_nm": 0.05, "colour_CIELAB": {"L*": 65, "a*": 7, "b*": 9, "C*": 11}, "sunlight_absorbed_by_an_opaque_piece_percent": 54, "daylight_through_a_10_nm_film_percent": 53, "absorption_of_a_small_sphere_in_water_um2_per_um3": {"400 to 700 nm": 24, "700 to 1350 nm": 10}, "mean_interband_ε2_from_800_to_2500_nm": 24}, "structure": {"cell": {"a": 9.076}, "sites": [["Sc", "24g", 0.1254, 0.1254, 0.3859], ["Zr", "8c", 0.3688, 0.3688, 0.3688], ["N", "24g", 0.1253, 0.1253, 0.6272]], "relaxed_in": "r²SCAN", "starting_structure": "a calculated one from the Alexandria database"}, "ground_state": {"method": "r²SCAN", "program": "dft", "energy_above_hull_meV_per_atom": 51, "magnetic_order": "none"}, "notes_on_the_results": {"notes": ["The mean ε₁ first rises through zero at 2.19 eV, but with an ε₂ of 6.8 that is too damped to count as a plasmon. The lowest zero that is sharp, or has little loss, is the plasmon at 13.79 eV.", "Up to 8 eV, the mean ε₂ of the transitions between bands has local peaks of 7.0 at 4.1 eV and 7.9 at 6.2 eV. It is already over 1 at 0.3 eV, the lowest energy that is looked at, so no onset is given. A clear window, in which it stays under 1 just above the plasmon, is looked for only where the plasmon lies under 5 eV.", "Between 0.5 and 5 eV, a small sphere of it in water absorbs with its most prominent peak at 4.58 eV, where its cross-section for each volume is 42 μm² per μm³ and ε is 2.4 + 5.6i. The sphere's plasmon needs ε₁ near −3.5 and a small ε₂."]}, "run_times": {"this_property": ["r²SCAN single point with independent-particle optics (28 atoms, 6×6×6 k-mesh, 197 empty bands): 54 min on 4 vCPUs (AMD EPYC)."]}}